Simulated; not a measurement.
{"formula": "ZnTe", "space_group": "F-43m", "property": "the electronic and static permittivities, Born charges and optical vibrations at Γ", "method": {"name": "the dielectric response, starting from the crystal as relaxed in PBE", "program": "our DFT code", "run_in": "PBE", "as_run": ["Our DFT code calculated the response to a field and the vibrations at Γ by perturbation theory in PBE, for the relaxed crystal. The k-mesh may be coarse for the vibrations. It wasn't refined further, since a small error in their forces would change the static permittivity by under 4%."], "by_quantity": ["birefringence: PBE, of the electrons alone, at long wavelengths; in size", "refractive index: PBE, of the electrons alone, at long wavelengths"], "in_general": "Perturbation theory gives the electronic permittivity and, except in most magnets, the Born charges. Where it can't take the ground state's functional, another stands in. Harmonic vibrations give the ions' part. Against measurements, r²SCAN's electronic permittivity was typically 5% off (HSE06's 2%), at worst 31% high or 66% low, and the top frequency 3%. Across 120 crystals, r²SCAN's static permittivity was typically 4% off below 20, and 21% above. Our DFT code gives the electrons' response and force constants. A repeat uses VASP. Our own scripts take slopes where runs give only forces or Berry phases, impose symmetry and sum rules, find the modes, and apply Gonze and Lee's formulas.", "caveats": ["In our tests r²SCAN's ε∞ was 7% above measurement in GaAs, but 29% in Cu₂O, whose band edge has d states."]}, "notes": ["Our DFT code calculated the response to a field and the vibrations at Γ by perturbation theory in PBE, for the relaxed crystal. The k-mesh may be coarse for the vibrations. It wasn't refined further, since a small error in their forces would change the static permittivity by under 4%."], "caution": "Some of these results are doubtful; see the notes after them.", "structure": {"cell": {"a": 6.181}, "sites": [["Zn", "4a", 0, 0, 0], ["Te", "4c", 0.25, 0.25, 0.25]], "relaxed_in": "PBE", "starting_structure": "a measured one from the Crystallography Open Database"}, "values": {"electronic_permittivity": 9.06, "static_permittivity": 12.1, "refractive_index": 3.01, "birefringence": 0, "lowest_optical_vibration_at_Γ_in_cm⁻¹": 168, "highest_vibration_at_Γ_without_the_longitudinal_shift_in_cm⁻¹": 168, "highest_vibration_at_Γ_with_the_longitudinal_shift_in_cm⁻¹": 194}, "notes_on_the_results": {"notes": ["Electronic permittivity ε∞, with the ions held: 9.06. Well below the gap and above the vibrations, the mean gives a refractive index of 3.010. In PBE, whose gaps are usually too narrow, the least direct gap is only 1.07 eV, so the index and the figures that follow from it may be too large. In our tests r²SCAN's ε∞ was 7% above measurement in GaAs, but 29% in Cu₂O, whose band edge has d states.", "Born charges in e, as means over directions: Zn +2.10, Te −2.10.", "Static permittivity, with the ions free and the cell held: 12.1. The ions' part comes from the vibration at 168 cm⁻¹, whose kinetic energy is 66% Zn and 34% Te.", "Optical vibrations at Γ, without the longitudinal shift, in cm⁻¹: 168* (×3). Those marked * are infrared-active. With the field that a long polar wave brings, the highest frequency in any direction is 194 cm⁻¹."], "on_the_method": {"caveats": ["In PBE, whose gaps are usually too narrow, the least direct gap is only 1.07 eV, so the index and the figures that follow from it may be too large."]}}, "run_times": {"this_calculation": ["Our DFT code, PBE DFPT Γ-point phonons, permittivity and Born charges with their ground state (2 atoms, 7×7×7 k-mesh, 10×10×10 non-uniform k-mesh for the field's response in a reduced basis): 21 s on 4 vCPUs (Intel Xeon)."]}}